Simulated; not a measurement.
{"formula": "Ba3BiO3Cl3", "space_group": "Pnma", "property": "effective masses", "method": {"name": "r²SCAN+rVV10 without spin–orbit coupling or phonons, as the bare bands' conductivity masses, averaged over each edge's carriers at 300 K", "program": "The DFT code and BoltzTraP2 26.3.1"}, "notes": ["A carrier's mass is the harmonic mean over directions.", "The distance to the next band is the least at one k-point, among the states within 0.1 eV of the edge.", "Spin–orbit coupling on its heavy atoms can change the masses markedly.", "Coordinates of k are in the reciprocal axes of the conventional cell.", "The remaining notes are on the crystal's structure and ground state.", "Without spin–orbit coupling, a wide gap in r²SCAN+rVV10 of an oxide of Bi is typically within about 10% of the measured edge of absorption.", "With spin–orbit coupling a gap in r²SCAN+rVV10 is usually too narrow, so it needn't be nearer the real one than the gap without."], "caution": "Some of these results are doubtful; see the notes after them.", "values": {"electron_mass_mₑ": 6.5, "electron_masses_by_direction_mₑ": {"along a": 2.7, "along b": 19, "along c": 27}, "electron_density_of_states_mass_mₑ": 8.0, "effective_density_of_conduction_states_at_300_K_per_cm3": 5.7e+20, "conduction_bottom_at": "Γ", "distance_to_the_next_conduction_band_eV": 0.0, "hole_mass_mₑ": 14, "hole_masses_by_direction_mₑ": {"along a": 6.9, "along b": 22, "along c": 39}, "hole_density_of_states_mass_mₑ": 16, "effective_density_of_valence_states_at_300_K_per_cm3": 1.6e+21, "valence_top_at": "near k = (0.39, 0.06, 0.06)", "distance_to_the_next_valence_band_eV": 0.0}, "structure": {"cell": {"a": 7.008, "b": 12.008, "c": 11.963}, "sites": [["Ba", "4c", 0.1479, 0.25, 0.0244], ["Ba", "8d", 0.1714, 0.0685, 0.3884], ["Bi", "4c", 0.0962, 0.25, 0.6309], ["O", "4c", 0.2839, 0.25, 0.4985], ["O", "8d", 0.0712, 0.6277, 0.4444], ["Cl", "4c", 0.4143, 0.25, 0.234], ["Cl", "8d", 0.1135, 0.5061, 0.135]], "relaxed_in": "r²SCAN+rVV10", "starting_structure": "a measured one from the Crystallography Open Database"}, "ground_state": {"method": "r²SCAN+rVV10", "program": "dft", "energy_above_hull_meV_per_atom": 0, "magnetic_order": "none"}, "notes_on_the_results": {"notes": ["HSE06 puts the valence top at Γ, so the holes' masses may differ from these.", "The remaining notes are on the crystal's structure and ground state.", "The ground state's band edges weren't searched for again with spin–orbit coupling, so its gap with that may be too wide."], "on_the_method": {"known_error": "We have no test on bands as narrow as its electrons' and holes', whose masses depend strongly on the functional, and whose real carriers often hop as small polarons."}}, "run_times": {"this_property": ["r²SCAN+rVV10 single point with band energies, 6 runs (40 atoms, 12 k-points): from 10 s (bands at 1 k-point) to 2.4 min (bands at 320 k-points) on 16 vCPUs (AMD EPYC), summing to 7.8 min.", "BoltzTraP2, band interpolation and Boltzmann transport (40 atoms, 16 bands, 222 irreducible k-points): 4 s on 4 vCPUs (Intel Xeon).", "Together these used 2.1 vCPU-hours."]}}